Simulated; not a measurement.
{"formula": "KLiSeO3·2H2O", "space_group": "P1", "property": "spin–orbit splittings at the band edges", "method": {"name": "r²SCAN with spin–orbit coupling", "program": "dft", "known_error": "In our tests on 11 semiconductors with no atom heavier than tellurium, r²SCAN's split-off energies were typically 5% under the measured ones (in Carrier and Wei, arXiv:cond-mat/0403409), while its gaps are usually too narrow, and its spin splittings have had only one test against measurement (Sakano et al., arXiv:1205.3005)."}, "notes": ["The bands, and so the gap, were made self-consistent with spin–orbit coupling, with no atom moved.", "Coordinates of k are in the reciprocal axes of the conventional cell.", "The remaining notes are on the crystal's structure and ground state.", "The gap in r²SCAN is typically 20 to 30% too narrow, by our tests."], "values": {"r²SCAN_gap_without_the_coupling_eV": 5.1, "r²SCAN_gap_with_the_coupling_eV": 5.1, "valence_top_at": "near k = (0.48, 0.1, 0.58)", "conduction_bottom_at": "near k = (0, 0.5, 0.46)", "valence_spin_splitting_meV": 1, "valence_spin_splitting_coefficient_α_eV_Å": "under 0.05", "conduction_spin_splitting_meV": 10, "conduction_spin_splitting_coefficient_α_eV_Å": 0.11}, "structure": {"cell": {"a": 4.567, "b": 5.741, "c": 6.188, "alpha": 68.04, "beta": 75.42, "gamma": 87.83}, "sites": [["K", "1a", 0, 0, 0], ["Li", "1a", 0.3081, 0.2144, 0.4127], ["H", "1a", 0.3908, 0.4469, -0.001], ["H", "1a", 0.6971, 0.2565, 0.6146], ["H", "1a", 0.7358, 0.4513, 0.0047], ["H", "1a", 0.7281, 0.004, 0.5885], ["Se", "1a", 0.2302, 0.6504, 0.5754], ["O", "1a", 0.0413, 0.4329, 0.5294], ["O", "1a", 0.0635, 0.922, 0.454], ["O", "1a", 0.0977, 0.5788, 0.8779], ["O", "1a", 0.5399, 0.3514, 0.0843], ["O", "1a", 0.5701, 0.1072, 0.6443]], "relaxed_in": "r²SCAN", "starting_structure": "a calculated one from the Alexandria database"}, "ground_state": {"method": "r²SCAN", "program": "dft", "energy_above_hull_meV_per_atom": 7, "magnetic_order": "none"}, "notes_on_the_results": {"notes": ["Without the coupling, neither edge is a threefold level that lies clear of the other bands, so no split-off energy is given.", "Spins at the valence edge: the band's two branches lie within 1 meV of each other. Near the zone-boundary point k = (0.5, 0, 0.5) they have no splitting that is linear in k, or one with a coefficient under 0.05 eV Å. The fit gives about 0.013, which is too small to be resolved here.", "Spins at the conduction edge: the band's two branches lie 9.7 meV apart. The edge lies 0.047 Å⁻¹ from the zone-boundary point k = (0, 0.5, 0.5), where time reversal makes them meet, and under 1 meV lower than the band there. Near that point they part by 2αk, with a linear coefficient α of 0.11 eV Å roughly along [0 1 −2], 0.08 along [0 1 0], and next to nothing at right angles to both. The spins mix Rashba's pattern with Dresselhaus's. Their component along any one axis makes up at most 68% of their squared length, with each direction of k weighted by its splitting squared. Rashba's pattern makes up 46% of the spins' squared length, with the same weights."]}, "run_times": {"this_property": ["r²SCAN+SOC single point with band energies (12 atoms, 80 k-points, with a search for the band edges over many further k-points): 30 s on 16 vCPUs (Intel Xeon)."]}}